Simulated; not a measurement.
{"formula": "Fe3SnV2(PO4)6", "space_group": "P1", "property": "magnetic moments under pressure", "method": {"name": "r²SCAN+U (U = 2.5 eV on Fe and 1 eV on V), from cells of slightly less and more volume with the shape and atoms relaxed, at 0 K", "program": "dft", "known_error": "In our tests of r²SCAN on three strongly magnetic metals, the net moment's fall with pressure was within 12% of the measured one in two of them, but three times too small in YFe₂, and in 29 crystals whose d ln m/d ln V was 1 or more, another meta-GGA found no magnetic order in half, and typically differed by a factor of two in the rest."}, "notes": ["The values leave out spin–orbit coupling.", "The remaining notes are on the crystal's structure and ground state.", "r²SCAN+U can choose the wrong magnetic order, or give one to a crystal that really has none.", "With a U, an order of the d orbitals can distort a crystal far more than it really does."], "caution": "The crystal's structure or ground state is in some doubt; see the notes after the results.", "values": {"log_moment_slope_with_log_volume": 0.11, "hydrostatic_bulk_modulus_GPa": 149}, "structure": {"cell": {"a": 8.44, "b": 8.45, "c": 8.48, "alpha": 61.06, "beta": 61.1, "gamma": 61.2}, "sites": [["Fe", "1a", 0, 0, 0], ["Fe", "1a", 0.2087, 0.209, 0.2058], ["Fe", "1a", 0.4993, 0.5013, 0.4999], ["Sn", "1a", 0.7101, 0.7123, 0.71], ["V", "1a", 0.3532, 0.3546, 0.3529], ["V", "1a", 0.8579, 0.8598, 0.8568], ["P", "1a", 0.108, 0.808, 0.3967], ["P", "1a", 0.3056, 0.6027, 0.9042], ["P", "1a", 0.3964, 0.1095, 0.805], ["P", "1a", 0.6019, 0.9051, 0.3041], ["P", "1a", 0.8061, 0.3975, 0.107], ["P", "1a", 0.9045, 0.3072, 0.601], ["O", "1a", 0.0337, 0.8512, 0.2453], ["O", "1a", 0.1045, 0.2953, 0.4448], ["O", "1a", 0.1096, 0.7613, 0.9176], ["O", "1a", 0.1765, 0.9625, 0.3582], ["O", "1a", 0.2456, 0.0346, 0.8459], ["O", "1a", 0.2622, 0.6075, 0.4139], ["O", "1a", 0.2928, 0.4446, 0.1015], ["O", "1a", 0.3559, 0.1773, 0.96], ["O", "1a", 0.3555, 0.5362, 0.7446], ["O", "1a", 0.4128, 0.2656, 0.6058], ["O", "1a", 0.4455, 0.1038, 0.2906], ["O", "1a", 0.4598, 0.6721, 0.8708], ["O", "1a", 0.5342, 0.7466, 0.3509], ["O", "1a", 0.5991, 0.9514, 0.7908], ["O", "1a", 0.6045, 0.4132, 0.2615], ["O", "1a", 0.6706, 0.8683, 0.4595], ["O", "1a", 0.7469, 0.3564, 0.5315], ["O", "1a", 0.7618, 0.9181, 0.1089], ["O", "1a", 0.7923, 0.601, 0.9494], ["O", "1a", 0.8491, 0.2471, 0.0314], ["O", "1a", 0.8679, 0.4609, 0.672], ["O", "1a", 0.9176, 0.1102, 0.7588], ["O", "1a", 0.9487, 0.7942, 0.5986], ["O", "1a", 0.9598, 0.357, 0.1772]], "relaxed_in": "r²SCAN+U (U = 2.5 eV on Fe and 1 eV on V)", "starting_structure": "a calculated one from the Alexandria database"}, "ground_state": {"method": "r²SCAN+U", "program": "dft", "energy_above_hull_meV_per_atom": 53, "magnetic_order": "ferrimagnetic", "kind_of_order_is_decided_in_this_method": false}, "notes_on_the_results": {"notes": ["With 2% less and more volume (steps of 0.02 in ln V), and the shape and atoms relaxed, in the same magnetic order, the pressure changes by +3.11 and −2.84 GPa, which is a bulk modulus of 149 GPa. Each 1% of volume changes a by 0.37%, b by 0.39% and c by 0.41%, and the angles too.", "The integral of the spin density's size, which is 0.55 μB per atom, changes by −0.22% when squeezed and by +0.22% when stretched, so d ln m/d ln V is 0.11.", "The remaining notes are on the crystal's structure and ground state.", "The crystal's structure is within 0.1 Å of space group R3.", "The crystal's relaxation began in space group R3 with 36 atoms in the primitive cell, and didn't keep that symmetry.", "The magnetic order is undecided, since the lowest states are too close to rank with confidence.", "The ground state's Fermi level lies about 0.1 eV above a gap of about 0.4 eV, with 1 electron between them for every 36 atoms, and less than 0.1 eV below a gap of about 0.9 eV, with 1 hole between them for every 36 atoms.", "The crystal comes out as a metal with its U, which suits insulators: a U favours moments, and an order of charges or orbitals that would open a gap can be missed."]}, "run_times": {"this_property": ["r²SCAN+U relaxation in a fixed cell, 9 runs (36 atoms, 6×6×6 k-mesh, spin-polarised): from 3.1 min (1 step) to 24 min (5 steps) on 16 vCPUs, summing to 1.7 h."]}}